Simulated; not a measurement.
{"formula": "CdZr2TeO8", "space_group": "Cmmm", "property": "spin–orbit splittings at the band edges", "method": {"name": "r²SCAN with spin–orbit coupling", "program": "dft", "known_error": "In our tests on 11 semiconductors with no atom heavier than tellurium, r²SCAN's split-off energies were typically 5% under the measured ones (in Carrier and Wei, arXiv:cond-mat/0403409), while its gaps are usually too narrow, and its spin splittings have had only one test against measurement (Sakano et al., arXiv:1205.3005)."}, "notes": ["The bands, and so the gap, were made self-consistent with spin–orbit coupling, with no atom moved.", "The crystal has an inversion, which with time reversal keeps every level twofold, so no band's spins are split.", "Coordinates of k are in the reciprocal axes of the conventional cell.", "The remaining notes are on the crystal's structure and ground state.", "The gap in r²SCAN is typically 20 to 30% too narrow, by our tests."], "structure": {"cell": {"a": 6.771, "b": 6.816, "c": 6.59}, "sites": [["Cd", "2a", 0, 0, 0], ["Zr", "4l", 0, 0.5, 0.2441], ["Te", "2d", 0, 0, 0.5], ["O", "4i", 0, 0.3172, 0], ["O", "4j", 0, 0.2868, 0.5], ["O", "8o", 0.1952, 0, 0.2891]], "relaxed_in": "r²SCAN", "starting_structure": "a calculated one from the Alexandria database"}, "values": {"r²SCAN_gap_without_the_coupling_eV": 2.79, "r²SCAN_gap_with_the_coupling_eV": 2.79, "valence_top_at": "near k = (0, 0.5, 0.5)", "conduction_bottom_at": "zone-boundary point k = (0, 1, 0)", "valence_spin_splitting_meV": 0, "valence_spin_splitting_coefficient_α_eV_Å": 0, "conduction_spin_splitting_meV": 0, "conduction_spin_splitting_coefficient_α_eV_Å": 0}, "ground_state": {"method": "r²SCAN", "program": "dft", "energy_above_hull_meV_per_atom": 32, "magnetic_order": "none"}, "notes_on_the_results": {"notes": ["Without the coupling, neither edge is a threefold level that lies clear of the other bands, so no split-off energy is given."]}, "run_times": {"this_property": ["r²SCAN+SOC single point with band energies (12 atoms, 72 k-points, with a search for the band edges over many further k-points): 9 s on 16 vCPUs (Intel Xeon)."]}}